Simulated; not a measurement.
{"formula": "La5Au", "space_group": "P4/mmm", "property": "Bader charges", "method": {"name": "r²SCAN, with Bader's analysis of the density", "program": "our DFT code", "known_error": "In our tests on over 100 crystals, our DFT code's and VASP's mean charges of an element differed by 0.01 e in the median, and by about 0.3 e at most, in perchlorates, where our DFT code's match a calculation with all the electrons."}, "notes": ["Sites are numbered by element in the order of the structure's list, and are given only where an element's atoms differ by 0.05 e or more.", "A Bader charge is not an oxidation state: in a salt it's usually smaller, and in an alloy it also counts how the atoms share the space.", "Our own script averages the atoms' charges, and gives any maximum of the density on a bond between two like atoms of a non-metal or metalloid to those atoms.", "The values leave out spin–orbit coupling.", "The remaining notes are on the crystal's structure and ground state.", "r²SCAN can give a metal moments that are too large, or that the real one lacks, and can choose the wrong order."], "caution": "Some of these results are doubtful; see the notes after them.", "structure": {"cell": {"a": 3.823, "c": 14.206}, "sites": [["La", "1a", 0, 0, 0], ["La", "2g", 0, 0, 0.3729], ["La", "2h", 0.5, 0.5, 0.1838], ["Au", "1d", 0.5, 0.5, 0.5]], "relaxed_in": "r²SCAN", "starting_structure": "a calculated one from the Alexandria database"}, "values": {"mean_charges_e": null}, "ground_state": {"method": "r²SCAN", "program": "our DFT code", "energy_above_hull_meV_per_atom": 14, "magnetic_order": "antiferromagnetic"}, "notes_on_the_results": {"notes": ["A run for this analysis departs from the ground state's: the energy differs by over 25 meV per atom and a moment differs by 0.31 μB. So one of the two isn't converged, or they are in different states. For that reason its figures, which follow, don't count as the crystal's values.", "Bader charges, in e, as each element's mean: La +0.33 and Au −1.65.", "Where an element's atoms differ, their charges by site are: La1 −0.01, La2 +0.87 and La3 −0.04.", "The atoms' regions have mean volumes, in Å³, of: La 34.9 and Au 33.1."]}, "run_times": {"this_property": ["Our DFT code, r²SCAN single point with Bader charges, 2 runs (6 atoms, 486 k-points, spin-polarised): 4.0 to 4.5 min each on 4 vCPUs (AMD EPYC)."]}}